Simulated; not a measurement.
{"fragment": "HCHO", "formula": "CH2O", "face": "Rh(111)", "about": "Part of a network of reactions for the thermal atomic layer deposition of Rh on itself. The slab was cut from the crystal at rev-vdW-DF2's lattice (a = 3.811 Å), and is 6.6 Å thick, with its lowest 50% of atoms held. In rev-vdW-DF2's tests of this slab with Cl, CO and an adatom, a finer k-mesh than the energies' moved an energy of adsorption by up to 0.01 eV (0.6%), a wider cell (where the site was the same) by 0.04 eV (2.1%), and more held layers by 0.06 eV (3.0%), where the percentages are of those energies' mean size. The clean slab has no moment in rev-vdW-DF2, but r²SCAN+rVV10 has a magnetic state that is 3 meV an atom lower, which isn't used.", "method": "Plane-wave PAW DFT. rev-vdW-DF2 made the structures and vibrations, from starts that learned potentials proposed, and r²SCAN+rVV10, optB88-vdW and RPBE are single points on those structures. optB88-vdW is close kin to rev-vdW-DF2, so their agreement shows little, and RPBE has no dispersion, so it binds large fragments too weakly. A star marks what is adsorbed. Each fragment is alone in its cell on a clean face, where a film that grows is crowded and rough. Energies are electronic, with no zero-point energy unless they say so. The slab is Rh64, with its lowest 32 atoms held, in a cell of 1.01 nm² by 22.5 Å, with a dipole correction. Its k-mesh is 2×2 shifted for structures and 3×3 shifted for energies, which are extrapolated from a Gaussian smearing of 0.2 eV. Each energy had a search for lower electronic states. rev-vdW-DF2's also tested for a magnet, and the other methods have spin only where it found one. Free molecules and solids were relaxed in rev-vdW-DF2 too, in cells and meshes of their own, and each method has one cutoff for them and the slab. Atoms count as bonded within 1.22 times the sum of their covalent radii plus 0.1 Å, and hollows of different stacking aren't told apart. Wavenumbers are with the slab held still, so by the reduced mass the stretch of a bond to one of its atoms is too low, by up to about half where that atom is much the lighter.", "search": "The learned potential PET-MAD relaxed 40 starts, which were made by docking it at random sites. It then tried 16 changes to the lowest. Another learned potential relaxed 96 more starts. DFT relaxed 4 of the proposed structures.", "known_errors": ["Against 9 binding energies of H, O and small molecules on Ru, Rh and Ir, derived from measurements, the mean absolute error was 0.33 eV (29% of the mean size) in rev-vdW-DF2, 0.49 (43%) in r²SCAN+rVV10, 0.33 (29%) in optB88-vdW and 0.29 (25%) in RPBE. In rev-vdW-DF2, all of them were too strong. RPBE's error is mostly that of NH₃ and two alkanes, which it binds too weakly or not at all. In rev-vdW-DF2, 7 differences between them of over 0.2 eV (0.61 on average) were 25% off, and 100% had the right sign. So rev-vdW-DF2 missed our pass mark (0.2 eV and 25%, with differences under 50% off and 85% right in sign). Trends between faces are barely tested. No measured case had a halogen, a precursor or a large ligand, or was on Mo or a compound.", "A random 75 early fragments were searched again, about three times as hard and from another seed. In rev-vdW-DF2 that found a state over 0.1 eV lower (3% of a mean formation energy) in 6 of them, by at most 0.8 eV. The larger ones among them had had about 50 to 65 starts on PET-MAD, where later ones have 112."], "adsorption_energy_eV": {"reaction": "HCHO(g) → HCHO*", "rev-vdW-DF2": -1.13, "r²SCAN+rVV10": -1.4, "optB88-vdW": -1.11, "RPBE": -0.34, "range": "1.06 eV, 107% of their mean size (0.29 eV without RPBE)", "signs": "agree"}, "formation_energy_eV": {"reaction": "CH4(g) + H2O(g) → HCHO* + 2 H2(g)", "rev-vdW-DF2": 1.2, "r²SCAN+rVV10": 1.21, "optB88-vdW": 1.15, "RPBE": 2.03, "range": "0.88 eV, 63% of their mean size (0.06 eV without RPBE)", "signs": "agree"}, "desorption": {"about": "Whole, by detailed balance with an ideal gas, assuming that every collision sticks with no barrier, on 15 sites a nm². It may react sooner. The adsorbate's atoms vibrate harmonically on a rigid slab, with imaginary modes and those under 50 cm⁻¹ raised to that, which understates the entropy of what is loosely bound.", "°C": [200, 300, 400], "rev-vdW-DF2_zero_point_change_on_adsorbing_eV": 0.08, "free_energy_of_adsorption_at_10_Pa_eV": {"rev-vdW-DF2": [0.17, 0.43, 0.69], "r²SCAN+rVV10": [-0.09, 0.17, 0.43], "optB88-vdW": [0.19, 0.45, 0.71]}, "log10_rate_constant_per_s": {"rev-vdW-DF2": [6.0, 7.9, 9.3], "r²SCAN+rVV10": [3.2, 5.6, 7.3], "optB88-vdW": [6.2, 8.1, 9.4], "range": [3.0, 2.5, 2.1]}, "unbound_at_this_structure_or_too_weakly_bound_for_a_rate_in": ["RPBE"]}, "in_rev-vdW-DF2": {"bonded": "C to 1 Rh; O to 2 Rh", "bonds_to_the_slab_Å": {"C1–Rh(s)": [2.08], "O4–Rh(s)": [2.14, 2.14]}, "own_bonds_Å": {"C1–H2": 1.1, "C1–H3": 1.1, "C1–O4": 1.39}, "bader_charge_e": -0.42, "bader_charges_e": {"C1": 0.41, "H2": 0.04, "H3": 0.04, "O4": -0.92}, "work_function_eV": {"clean": 5.43, "with_it": 5.22}, "d_band_centre_of_the_bonded_atoms_when_clean_eV": -1.77, "largest_move_of_a_slab_atom_Å": 0.09, "wavenumbers_cm-1": "152 198 261 369 487 631 904 1089 1130 1401 2901 2984", "poses_and_their_eV_above_it_on_the_structures_mesh": [["C to 1 Rh; O to 2 Rh", 0.0], ["C to 1 Rh; O to 2 Rh", 0.02], ["C to 2 Rh; H to 1 Rh; O to 1 Rh", 0.14]], "structure_Å": "C1 0.00 0.00 2.00; H2 0.92 -0.32 2.52; H3 -0.93 -0.31 2.50; O4 0.01 1.36 1.72; Rh(s) 0.02 -0.80 0.08; Rh(s) -1.33 1.60 0.07; Rh(s) 1.35 1.60 0.07"}, "run_times": ["a search for a fragment's poses with the learned potential PET-MAD (68 atoms): 93 s on 16 vCPUs (AMD EPYC).", "relaxations with a learned potential, and not DFT (68 atoms): 7 s on one shared H100.", "rev-vdW-DF2 relaxation of a slab, 5 runs (64 to 68 atoms): 27 to 97 s each on 16 vCPUs (AMD EPYC).", "rev-vdW-DF2 single point on a slab, with a search for lower electronic states, 3 runs (64 to 68 atoms): 21 to 254 s each on 16 vCPUs (AMD EPYC).", "r²SCAN+rVV10 single point on a slab, with a search for lower electronic states, 2 runs (64 to 68 atoms): 103 to 113 s each on 16 vCPUs (AMD EPYC).", "optB88-vdW single point on a slab, with a search for lower electronic states, 2 runs (64 to 68 atoms): 35 to 43 s each on 16 vCPUs (AMD EPYC).", "RPBE single point on a slab, with a search for lower electronic states, 2 runs (64 to 68 atoms): 26 to 31 s each on 16 vCPUs (AMD EPYC).", "rev-vdW-DF2 force constants of an adsorbate by finite differences in the DFT code (68 atoms): 336 s on 16 vCPUs (AMD EPYC)."]}